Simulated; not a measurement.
{"formula": "Li2MgHfSe4", "space_group": "P2/m", "property": "electric field gradients and quadrupole couplings", "method": {"name": "r²SCAN", "program": "dft", "known_error": "In our tests on 74 crystals, 83 quadrupole couplings of various elements lay typically 10% from the measured ones, and within 25% four times in five, though small ones can be far off."}, "notes": ["The gradients are for atoms at rest. Vzz is the tensor's principal value of largest size. A coupling is the size of eQVzz/h, for the isotope's tabulated quadrupole moment Q (Stone, IAEA, INDC(NDS)-0833, 2021). A site's number counts its element's sites in the structure's order.", "Spin–orbit coupling is left out, which can move the gradients at and beside Hf. In our tests it moved some heavy elements' by next to nothing, and Bi's in Bi₂Se₃ by over half.", "The remaining notes are on the crystal's structure and ground state.", "The gap in r²SCAN is typically 20 to 30% too narrow, by our tests.", "With spin–orbit coupling a gap in r²SCAN is usually too narrow, so it needn't be nearer the real one than the gap without."], "values": {"sites": {"Li1": {"Vzz_1e21_V_per_m2": -0.044, "asymmetry": 0.15, "isotope": "7Li", "quadrupole_coupling_size_MHz": 0.043, "highest_NQR_line_MHz": 0.022}, "Li2": {"Vzz_1e21_V_per_m2": 0.02, "asymmetry": 0.13, "isotope": "7Li", "quadrupole_coupling_size_MHz": 0.019, "highest_NQR_line_MHz": 0.01}, "Mg": {"Vzz_1e21_V_per_m2": 0.58, "asymmetry": 0.07, "Vzz_axis": "towards a neighbouring Se", "isotope": "25Mg", "quadrupole_coupling_size_MHz": 2.77, "highest_NQR_line_MHz": 0.832}, "Hf": {"Vzz_1e21_V_per_m2": -11.5, "asymmetry": 0.15, "isotope": "177Hf", "quadrupole_coupling_size_MHz": 935, "highest_NQR_line_MHz": 200}, "Se1": {"Vzz_1e21_V_per_m2": 2.06, "asymmetry": 0.34}, "Se2": {"Vzz_1e21_V_per_m2": -6.54, "asymmetry": 0.3}}}, "structure": {"cell": {"a": 6.672, "b": 3.85, "c": 6.752, "beta": 108.84}, "sites": [["Li", "1a", 0, 0, 0], ["Li", "1e", 0.5, 0.5, 0], ["Mg", "1f", 0, 0.5, 0.5], ["Hf", "1g", 0.5, 0, 0.5], ["Se", "2m", 0.2508, 0, 0.7374], ["Se", "2n", 0.2601, 0.5, 0.2575]], "relaxed_in": "r²SCAN", "starting_structure": "a calculated one from the Alexandria database"}, "ground_state": {"method": "r²SCAN", "program": "dft", "energy_above_hull_meV_per_atom": 17, "magnetic_order": "none"}, "run_times": {"this_property": ["r²SCAN single point with electric field gradients (8 atoms, 240 k-points): 27 s on 4 vCPUs (Intel Xeon)."]}}